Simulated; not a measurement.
{"formula": "Co2FeSi", "space_group": "Fm-3m", "property": "phonon spectrum", "method": {"name": "harmonic phonons by finite displacements in r²SCAN", "program": "The DFT code for the forces and phonopy 4.13 for the interpolation, with our own scripts for the force constants and sums", "known_error": "In our tests on crystals that r²SCAN makes magnetic metals, the highest optical frequency at Γ, without any longitudinal shift, was typically 4% from the measured one and at worst 19% (12 crystals), but it gave a stable ferromagnet (hcp Co) a large imaginary mode in two programs."}, "notes": ["The force constants are from frozen waves at 6 distinct wavevectors, on a superlattice that is at least 11 Å across.", "The electrons are smeared by 0.15 eV, which weakens any anomaly that comes from the Fermi surface.", "The sums over the modes are given whether or not the crystal survives to each temperature, and leave out anharmonicity, thermal expansion, the electrons' part and the spins' part.", "The k-points can move a metal's low modes far: in our tests a denser mesh raised one by half in one metal, and made a large imaginary one real in another.", "An instability that the Fermi surface causes between the calculated wavevectors could be missed, as could a weak one to a uniform strain.", "The Debye temperature is that of a Debye spectrum with the same mean frequency, and can lie far from the usual one, which rests on the sound waves.", "The dispersion's lines are in the reciprocal axes of the conventional cell, and run from Γ up to the wave that doubles the primitive cell. A point with * is interpolated, which is least sure for the lowest branches, and can make a real mode imaginary.", "The remaining notes are on the crystal's structure and ground state.", "r²SCAN can give a metal moments that are too large, or that the real one lacks, and can choose the wrong order."], "values": {"has_imaginary_modes": false, "highest_frequency_cm-1": 388, "optical_frequencies_at_gamma_cm-1": [265, 265, 265, 273, 273, 273, 331, 331, 331], "frequencies_at_zone_boundary_cm-1": {"L": [157, 157, 198, 198, 239, 262, 282, 287, 287, 339, 339, 344], "X": [183, 183, 212, 212, 218, 236, 260, 260, 283, 356, 356, 365]}, "dispersion_cm-1": {"(ζ, 0, 0)": {"ζ = 0": [0, 0, 0, 265, 265, 265, 273, 273, 273, 331, 331, 331], "ζ = 1/4*": [67, 67, 100, 244, 244, 265, 267, 283, 283, 335, 335, 351], "ζ = 1/2": [127, 127, 181, 219, 219, 245, 258, 283, 283, 344, 344, 383], "ζ = 3/4*": [172, 172, 205, 205, 226, 235, 254, 271, 271, 353, 353, 383], "ζ = 1": [183, 183, 212, 212, 218, 236, 260, 260, 283, 356, 356, 365]}, "(ζ, ζ, 0)": {"ζ = 0": [0, 0, 0, 265, 265, 265, 273, 273, 273, 331, 331, 331], "ζ = 1/4*": [81, 93, 142, 233, 235, 262, 267, 283, 296, 336, 338, 353], "ζ = 1/2": [128, 167, 206, 213, 239, 249, 265, 271, 305, 341, 345, 350], "ζ = 3/4*": [166, 205, 209, 211, 219, 243, 245, 260, 297, 348, 352, 360], "ζ = 1": [183, 183, 212, 212, 218, 236, 260, 260, 283, 356, 356, 365]}, "(ζ, ζ, ζ)": {"ζ = 0": [0, 0, 0, 265, 265, 265, 273, 273, 273, 331, 331, 331], "ζ = 1/8*": [55, 55, 91, 245, 256, 256, 277, 277, 287, 334, 334, 342], "ζ = 1/4*": [101, 101, 171, 229, 238, 238, 283, 283, 300, 338, 338, 351], "ζ = 3/8*": [137, 137, 215, 215, 227, 235, 286, 286, 298, 339, 339, 347], "ζ = 1/2": [157, 157, 198, 198, 239, 262, 282, 287, 287, 339, 339, 344]}}, "density_of_states": {"bin_width_cm-1": 20, "percent_of_modes": [0, 0, 0, 0, 1, 1, 2, 4, 5, 4, 14, 10, 11, 10, 10, 1, 4, 17, 4, 0]}, "mean_frequency_cm-1": 256, "mean_frequency_by_element_cm-1": {"Co": 233, "Fe": 243, "Si": 315}, "debye_temperature_of_the_mean_frequency_K": 491, "widest_gap_cm-1": 25, "branch_groups": [{"branches": 9, "range_cm-1": [0, 306], "kinetic_energy_percent": {"Co": 60, "Fe": 30}}, {"branches": 3, "range_cm-1": [331, 388], "kinetic_energy_percent": {"Si": 71, "Co": 20}}], "zero_point_energy_meV_per_atom": 47.6, "vibrational_free_energy_meV_per_atom": {"50 K": 47, "100 K": 46, "200 K": 37, "298 K": 18, "600 K": -80, "1000 K": -268}, "vibrational_entropy_J_per_K_mol_atoms": {"50 K": 0.6, "100 K": 4.2, "200 K": 14.2, "298 K": 22.4, "600 K": 38.7, "1000 K": 51.1}, "isochoric_heat_capacity_J_per_K_mol_atoms": {"50 K": 1.9, "100 K": 9.6, "200 K": 18.8, "298 K": 21.9, "600 K": 24.1, "1000 K": 24.6}, "isochoric_specific_heat_at_298_K_J_per_g_K": 0.433, "mean_on_site_force_constant_N_per_m": {"Co": 201, "Fe": 207, "Si": 170}, "rms_displacement_along_one_axis_at_298_K_Å": {"Co": 0.057, "Fe": 0.057, "Si": 0.062}, "rms_displacement_along_one_axis_at_0_K_Å": {"Co": 0.037, "Fe": 0.037, "Si": 0.045}}, "structure": {"cell": {"a": 5.6}, "sites": [["Co", "8c", 0.25, 0.25, 0.25], ["Fe", "4a", 0, 0, 0], ["Si", "4b", 0.5, 0.5, 0.5]], "relaxed_in": "r²SCAN", "starting_structure": "a calculated one from the Materials Project"}, "ground_state": {"method": "r²SCAN", "program": "dft", "energy_above_hull_meV_per_atom": 0, "magnetic_order": "ferromagnetic"}, "notes_on_the_results": {"notes": ["The zone's boundary is listed only where a wave doubles the cell. The softest mode there has 55% of its kinetic energy on Co and 45% on Fe, and moves the atoms mostly across the wavevector. Fe moves furthest.", "The forces are those of its calculated ferromagnetic order at 0 K."]}, "run_times": {"this_property": ["r²SCAN single point (4 atoms, 3,456 k-points, spin-polarised): 31 s on 4 vCPUs (AMD EPYC).", "r²SCAN single point, 11 runs (spin-polarised): from 77 s (4 atoms, 3,456 k-points) to 8.1 min (16 atoms, 864 k-points) on 16 vCPUs (AMD EPYC), summing to 45 min.", "phonopy, phonon spectrum and thermal properties from given force constants (4 atoms): 3 s on 4 vCPUs (Intel Xeon).", "phonopy, phonon density of states from given force constants (4 atoms): 2 s on 4 vCPUs (Intel Xeon).", "phonopy, phonon dispersion from given force constants (4 atoms): 2 s on 4 vCPUs (Intel Xeon).", "Together these used 12 vCPU-hours."]}}